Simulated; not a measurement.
{"series": "decomposition of an adsorbed fragment, as the crystal changes (reaction: CH₃* → CH₂* + H*; face: (110); cover of the other sites: none; site: two bonded surface atoms; other atom's group: H)", "what_changes": "the crystal", "about": "These values are gathered from the members' own records, and the series may have further members that aren't given here. A pair of members is compared in the methods that have both. The methods disagree on it if two put it in opposite orders, each by more than any stated margin, and it's otherwise too close to tell if one is within that margin. Signs are counted likewise. A percentage is null where the mean size is within the margin. Agreement between methods doesn't show that they're right.", "quantities": [{"quantity": "the barrier from the lowest earlier minimum on the surface to the saddle, in eV", "methods_and_checks": ["Plane-wave PAW DFT on slabs in VASP 6.6.1, with no zero-point terms. A learned potential proposed the structures, r²SCAN+rVV10 converged them, and any other method is a single point on those. This sort of step missed our check against measurements. Against a barrier that we estimated from the measured lifetime of SiH₃ on Si(001) and an assumed prefactor, with zero-point terms added and the lowest of our mechanisms, r²SCAN+rVV10 was 0.34 eV too low (36% of its size). On the same structures the error was 0.34 eV (37%) in HSE06-D3(BJ), 0.53 eV (56%) in rev-vdW-DF2, 0.40 eV (43%) in RPBE. These checks, and any counts of repeated searches, are from calculations in our DFT code, another code. On our DFT code's structures for 81 cases, VASP's barriers and energies differed from that code's by a mean 0.016 eV in r²SCAN+rVV10 (1.4% of their mean size), by 0.009 eV or less in HSE06-D3(BJ) and RPBE (under 1%), and by 0.031 eV in rev-vdW-DF2 (3%). In the 38 quickest of 64 cases that were repeated whole, r²SCAN+rVV10's values differed by a median 0.013 eV (1%). But three of those searches ended with another path or site, and had values up to fourfold, or 1.5 eV, apart. RPBE has no dispersion term, so can put a state that dispersion binds, as it does a large adsorbed molecule, far too high. The methods' agreement is therefore also counted without it."], "members": [{"member": "AlAs, at two bonded surface atoms (Al–CH₃ and As–H)", "r²SCAN+rVV10": 3.04, "HSE06-D3(BJ)": 3.19, "rev-vdW-DF2": 2.85, "RPBE": 3.0}, {"member": "GaP, at two bonded surface atoms (Ga–CH₃ and P–H)", "r²SCAN+rVV10": 3.03, "HSE06-D3(BJ)": 3.12, "rev-vdW-DF2": 2.8, "RPBE": 2.92}], "agreement": {"margin": 0.03, "all methods but RPBE": {"on_each_member's_sign": {"agree": 2, "disagree": 0}, "on_each_pair's_order": {"agree": 0, "disagree": 0, "too_close_to_tell": 1}}, "all methods": {"on_each_member's_sign": {"agree": 2, "disagree": 0}, "on_each_pair's_order": {"agree": 0, "disagree": 0, "too_close_to_tell": 1}}, "HSE06-D3(BJ) against r²SCAN+rVV10": {"on_each_member's_sign": {"agree": 2, "disagree": 0}, "on_each_pair's_order": {"agree": 0, "disagree": 0, "too_close_to_tell": 1}, "mean_difference": 0.12, "mean_absolute_difference_as_percent_of_the_mean_size": 4.0, "mean_absolute_difference_in_changes_between_members_as_percent_of_their_mean_size": null}, "rev-vdW-DF2 against r²SCAN+rVV10": {"on_each_member's_sign": {"agree": 2, "disagree": 0}, "on_each_pair's_order": {"agree": 0, "disagree": 0, "too_close_to_tell": 1}, "mean_difference": -0.21, "mean_absolute_difference_as_percent_of_the_mean_size": 6.9, "mean_absolute_difference_in_changes_between_members_as_percent_of_their_mean_size": null}, "RPBE against r²SCAN+rVV10": {"on_each_member's_sign": {"agree": 2, "disagree": 0}, "on_each_pair's_order": {"agree": 0, "disagree": 0, "too_close_to_tell": 1}, "mean_difference": -0.075, "mean_absolute_difference_as_percent_of_the_mean_size": 2.5, "mean_absolute_difference_in_changes_between_members_as_percent_of_their_mean_size": null}}}, {"quantity": "the largest rise on the whole way from the reactants to the products, any desorption included, in eV", "methods_and_checks": ["Plane-wave PAW DFT on slabs in VASP 6.6.1, with no zero-point terms. A learned potential proposed the structures, r²SCAN+rVV10 converged them, and any other method is a single point on those. This sort of step missed our check against measurements. Against a barrier that we estimated from the measured lifetime of SiH₃ on Si(001) and an assumed prefactor, with zero-point terms added and the lowest of our mechanisms, r²SCAN+rVV10 was 0.34 eV too low (36% of its size). On the same structures the error was 0.34 eV (37%) in HSE06-D3(BJ), 0.53 eV (56%) in rev-vdW-DF2, 0.40 eV (43%) in RPBE. These checks, and any counts of repeated searches, are from calculations in our DFT code, another code. On our DFT code's structures for 81 cases, VASP's barriers and energies differed from that code's by a mean 0.016 eV in r²SCAN+rVV10 (1.4% of their mean size), by 0.009 eV or less in HSE06-D3(BJ) and RPBE (under 1%), and by 0.031 eV in rev-vdW-DF2 (3%). In the 38 quickest of 64 cases that were repeated whole, r²SCAN+rVV10's values differed by a median 0.013 eV (1%). But three of those searches ended with another path or site, and had values up to fourfold, or 1.5 eV, apart. RPBE has no dispersion term, so can put a state that dispersion binds, as it does a large adsorbed molecule, far too high. The methods' agreement is therefore also counted without it."], "members": [{"member": "AlAs, at two bonded surface atoms (Al–CH₃ and As–H)", "r²SCAN+rVV10": 3.04, "HSE06-D3(BJ)": 3.19, "rev-vdW-DF2": 2.85, "RPBE": 3.0}, {"member": "GaP, at two bonded surface atoms (Ga–CH₃ and P–H)", "r²SCAN+rVV10": 3.03, "HSE06-D3(BJ)": 3.12, "rev-vdW-DF2": 2.8, "RPBE": 2.92}], "agreement": {"margin": 0.03, "all methods but RPBE": {"on_each_member's_sign": {"agree": 2, "disagree": 0}, "on_each_pair's_order": {"agree": 0, "disagree": 0, "too_close_to_tell": 1}}, "all methods": {"on_each_member's_sign": {"agree": 2, "disagree": 0}, "on_each_pair's_order": {"agree": 0, "disagree": 0, "too_close_to_tell": 1}}, "HSE06-D3(BJ) against r²SCAN+rVV10": {"on_each_member's_sign": {"agree": 2, "disagree": 0}, "on_each_pair's_order": {"agree": 0, "disagree": 0, "too_close_to_tell": 1}, "mean_difference": 0.12, "mean_absolute_difference_as_percent_of_the_mean_size": 4.0, "mean_absolute_difference_in_changes_between_members_as_percent_of_their_mean_size": null}, "rev-vdW-DF2 against r²SCAN+rVV10": {"on_each_member's_sign": {"agree": 2, "disagree": 0}, "on_each_pair's_order": {"agree": 0, "disagree": 0, "too_close_to_tell": 1}, "mean_difference": -0.21, "mean_absolute_difference_as_percent_of_the_mean_size": 6.9, "mean_absolute_difference_in_changes_between_members_as_percent_of_their_mean_size": null}, "RPBE against r²SCAN+rVV10": {"on_each_member's_sign": {"agree": 2, "disagree": 0}, "on_each_pair's_order": {"agree": 0, "disagree": 0, "too_close_to_tell": 1}, "mean_difference": -0.075, "mean_absolute_difference_as_percent_of_the_mean_size": 2.5, "mean_absolute_difference_in_changes_between_members_as_percent_of_their_mean_size": null}}}, {"quantity": "the reaction energy, in eV", "methods_and_checks": ["Plane-wave PAW DFT on slabs in VASP 6.6.1, with no zero-point terms. A learned potential proposed the structures, r²SCAN+rVV10 converged them, and any other method is a single point on those. This sort of step missed our check against measurements. Against a barrier that we estimated from the measured lifetime of SiH₃ on Si(001) and an assumed prefactor, with zero-point terms added and the lowest of our mechanisms, r²SCAN+rVV10 was 0.34 eV too low (36% of its size). On the same structures the error was 0.34 eV (37%) in HSE06-D3(BJ), 0.53 eV (56%) in rev-vdW-DF2, 0.40 eV (43%) in RPBE. These checks, and any counts of repeated searches, are from calculations in our DFT code, another code. On our DFT code's structures for 81 cases, VASP's barriers and energies differed from that code's by a mean 0.016 eV in r²SCAN+rVV10 (1.4% of their mean size), by 0.009 eV or less in HSE06-D3(BJ) and RPBE (under 1%), and by 0.031 eV in rev-vdW-DF2 (3%). In the 38 quickest of 64 cases that were repeated whole, r²SCAN+rVV10's values differed by a median 0.013 eV (1%). But three of those searches ended with another path or site, and had values up to fourfold, or 1.5 eV, apart. RPBE has no dispersion term, so can put a state that dispersion binds, as it does a large adsorbed molecule, far too high. The methods' agreement is therefore also counted without it."], "members": [{"member": "AlAs, at two bonded surface atoms (Al–CH₃ and As–H)", "r²SCAN+rVV10": 1.26, "HSE06-D3(BJ)": 1.28, "rev-vdW-DF2": 1.22, "RPBE": 1.34}, {"member": "GaP, at two bonded surface atoms (Ga–CH₃ and P–H)", "r²SCAN+rVV10": 1.05, "HSE06-D3(BJ)": 1.08, "rev-vdW-DF2": 1.05, "RPBE": 1.18}], "agreement": {"margin": 0.03, "all methods but RPBE": {"on_each_member's_sign": {"agree": 2, "disagree": 0}, "on_each_pair's_order": {"agree": 1, "disagree": 0}}, "all methods": {"on_each_member's_sign": {"agree": 2, "disagree": 0}, "on_each_pair's_order": {"agree": 1, "disagree": 0}}, "HSE06-D3(BJ) against r²SCAN+rVV10": {"on_each_member's_sign": {"agree": 2, "disagree": 0}, "on_each_pair's_order": {"agree": 1, "disagree": 0}, "mean_difference": 0.025, "mean_absolute_difference_as_percent_of_the_mean_size": 2.2, "mean_absolute_difference_in_changes_between_members_as_percent_of_their_mean_size": 4.8}, "rev-vdW-DF2 against r²SCAN+rVV10": {"on_each_member's_sign": {"agree": 2, "disagree": 0}, "on_each_pair's_order": {"agree": 1, "disagree": 0}, "mean_difference": -0.02, "mean_absolute_difference_as_percent_of_the_mean_size": 1.7, "mean_absolute_difference_in_changes_between_members_as_percent_of_their_mean_size": 19.0}, "RPBE against r²SCAN+rVV10": {"on_each_member's_sign": {"agree": 2, "disagree": 0}, "on_each_pair's_order": {"agree": 1, "disagree": 0}, "mean_difference": 0.105, "mean_absolute_difference_as_percent_of_the_mean_size": 9.1, "mean_absolute_difference_in_changes_between_members_as_percent_of_their_mean_size": 23.8}}}]}